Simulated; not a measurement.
{"formula": "ScGa7N8", "space_group": "Cm", "property": "surface energy and band edges", "of": {"face": "(0 0 1)", "terminations": ["Ga2N2, with Ga2N2 at 0.90 Å and ScGaN2 at 2.79 Å beneath it as cut", "Ga2N2, with ScGaN2 at 0.96 Å beneath it as cut"]}, "method": {"name": "r²SCAN on a slab, with HSE06 for the band edges that are marked so", "program": "dft", "known_error": "In our tests on ten faces, ionisation energies were on average 0.4 eV off in HSE06 and 0.8 in r²SCAN, and up to 1.1 and 1.7 too low (MgO), and seven faces' affinities 0.3 and 0.4 eV off on average, and up to 0.9 and 1.2; the surface energy is untested."}, "notes": ["The band edges are the crystal's own, and leave out the face's states in the gap, which either side may hold.", "The cut breaks 11.9 Ga–N (1.93 to 1.96 Å) bonds per nm², for the two new faces together.", "The slab's two sides differ, so its energy and stress are their means, and any pair of numbers is in the order of the terminations.", "The slab is bare and stoichiometric. A learned potential (PET-OMat) chose its cut and starting positions, from which r²SCAN relaxed it, with its middle held. A reconstruction may have been missed.", "The remaining notes are on the crystal's structure and ground state.", "The gap in r²SCAN is typically 20 to 30% too narrow, by our tests."], "caution": "Some of these results are doubtful; see the notes after them.", "structure": {"cell": {"a": 10.434, "b": 6.445, "c": 7.64, "beta": 133}, "sites": [["Sc", "2a", 0, 0, 0], ["Ga", "2a", 0.0884, 0, 0.6671], ["Ga", "2a", 0.504, 0, 0.0043], ["Ga", "2a", 0.5812, 0, 0.6645], ["Ga", "4b", 0.2518, 0.2526, 0.5012], ["Ga", "4b", 0.338, 0.248, 0.1709], ["N", "2a", 0.1984, 0, 0.9997], ["N", "2a", 0.2771, 0, 0.6679], ["N", "2a", 0.6937, 0, 0.0023], ["N", "2a", 0.7623, 0, 0.6538], ["N", "4b", 0.027, 0.2599, 0.1763], ["N", "4b", 0.4406, 0.2518, 0.5021]], "relaxed_in": "r²SCAN", "starting_structure": "an ordered model of a disordered alloy, made by putting other elements into a structure from the Materials Project or the Crystallography Open Database and relaxing it with the learned potential PET-OMat", "slab": {"atoms": 48, "thickness_A": 16.8, "surface_cell": {"a": 6.13, "b": 6.13, "gamma": 116.6}}}, "values": {"mean_surface_energy_J_per_m2": 1.76, "ionisation_energy_eV": [5.96, 6.39], "electron_affinity_eV": [3.39, 3.82], "ionisation_energy_hse06_eV": [6.37, 6.81], "electron_affinity_hse06_eV": [2.99, 3.43], "filled_surface_states_above_valence_top_eV": 0.33, "empty_surface_states_below_conduction_bottom_eV": 0.2, "mean_tensile_surface_stress_averaged_over_directions_N_per_m": -1.5, "outer_atoms_move_out_from_slab_middle_A": [{"Ga": -0.24, "N": -0.1}, {"Ga": -0.32, "N": -0.01}]}, "ground_state": {"method": "r²SCAN", "program": "dft", "energy_above_hull_meV_per_atom": 71, "magnetic_order": "none"}, "notes_on_the_results": {"notes": ["The surface stress isn't converged with thickness: a thinner slab gives -1.2 N/m.", "Another cut of this face gives 1.69 J/m², as the mean of its two sides."]}, "run_times": {"this_property": ["The learned potential PET-OMat, first guess at the structure, which DFT may not use (16 atoms): 9 s on 4 vCPUs (AMD EPYC).", "The learned potential PET-OMat, screening and relaxations of candidate slabs, 4 runs (at most 128 atoms): from 50 s (1 face) to 6.5 min (14 faces) on 16 vCPUs, summing to 11 min.", "r²SCAN single point, 21 runs: from 12 s (48 atoms, 16 k-points, cell with vacuum) to 6.2 min (80 atoms, 81 k-points, cell with vacuum) on 16 vCPUs (AMD EPYC), summing to 31 min.", "r²SCAN single point, 8 runs: from 9 s (16 atoms, 80 k-points) to 30 s (32 atoms, 16 k-points, cell with vacuum) on 4 vCPUs (AMD EPYC), summing to 2.4 min.", "r²SCAN relaxation in a fixed cell, 9 runs (cell with vacuum): from 13 s (32 atoms, 9 k-points, 4 steps) to 3.0 min (80 atoms, 36 k-points, 5 steps) on 16 vCPUs (AMD EPYC), summing to 7.5 min.", "r²SCAN single point with band energies, 3 runs (cell with vacuum): from 28 s (48 atoms, 16 k-points, bands at 13 k-points) to 1.8 min (96 atoms, 8 k-points, bands at 17 k-points) on 16 vCPUs (AMD EPYC), summing to 2.7 min.", "r²SCAN single point with band energies (16 atoms, 45 k-points, bands at 1 k-point): 9 s on 4 vCPUs (AMD EPYC).", "HSE06 single point (16 atoms, 45 k-points): 13 s on 16 vCPUs (AMD EPYC).", "HSE06 single point, 4 runs (cell with vacuum): from 96 s (32 atoms, 4 k-points) to 44 min (48 atoms, 16 k-points) on 16 vCPUs (AMD EPYC), summing to 66 min.", "Together these used 32 vCPU-hours.", "These runs were for 7 cuts of its faces together."]}}